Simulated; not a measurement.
{"property": "migration barrier of a dopant or an impurity", "host": "Ag", "host_structure": "fcc", "guest": "W", "defect": "W on a site of Ag, paired with a vacancy of Ag", "definition": "The highest point of the lowest path that was found on which the guest can travel without end in at least one direction, counted from the defect's lowest form (a form is a relaxed local minimum). As for diffusion in equilibrium, the path needn't pass through that form, though a guest that starts there has to get out of it first. Only paths on which the vacancy stays within 4.2 Å of the guest's site count, so the path has any way that the vacancy needs round the guest as well as their exchange. It leaves out the energy to form the vacancy.", "method": "Plane-wave PAW DFT in our DFT code, on the host's r²SCAN lattice, with the supercell fixed and all atoms free. Forms were relaxed from many starts and joined by climbing-image elastic bands, in r²SCAN at 420 eV, in 108 sites with 2×2×2 k-points. In all it took 7 relaxations and 7 bands in r²SCAN. r²SCAN's barrier is from single points on the deciding structures, at 520 eV with 4×4×4 k-points. The moments were free, from one start in which none was reversed. There is no zero-point, thermal, spin–orbit or added dispersion term.", "known_errors": "r²SCAN missed 10 measured activation energies of solutes in Cu and Al by 0.23 eV on average (at worst 0.56 too low). No other host was checked. The search can miss a lower form or path. A second one, with other random starts and twice the effort, moved 3 of 97 barriers by over 0.1 eV. VASP, on the same structures, came within 0.02 eV of 18 r²SCAN barriers of closed-shell defects in hosts with a gap, on average, and 0.11 at worst.", "doubts": ["Some of these results are doubtful; see the notes after them."], "migration_barrier_eV": {"r2SCAN": 1.07}, "r2SCAN_barrier_is_for_travel": "in all three dimensions", "highest_hop_in_which_the_guest_moves": {"top_over_the_lowest_form_eV": {"r2SCAN": 1.07}, "top_over_its_own_lower_end_in_r2SCAN_as_relaxed_eV": 0.91}, "diffusion_by_thermal_vacancies": {"about": "The activation energy is the formation energy, less the binding (positive if they attract), plus the migration barrier, all in r²SCAN.", "r2SCAN_vacancy_formation_eV": 0.86, "r2SCAN_binding_of_the_lowest_pair_eV": 0.04, "r2SCAN_activation_energy_eV": 1.89}, "directions": {"about": "These are r²SCAN's as relaxed, and those by extent count from form A. Directions and planes are in the conventional cell, and stand for their equivalents, which together may span more dimensions than one path does. All but the lowest had a lighter search, and so are upper bounds.", "r2SCAN_barriers_by_extent_of_travel_eV": {"in all three dimensions": 1.09}}, "path": {"about": "Structures and energies here are r²SCAN's as relaxed, before the final single points, and energies count from form A. A letter stands for all of a form's copies by symmetry, and a hop may be taken either way. Up to five of the lowest forms are listed, with those on the path. Other atoms than those named may lie well off their sites.", "forms": {"A": {"r2SCAN_energy_eV": 0.0, "is": "W on a site of Ag, with a site of Ag empty 4.1 Å from its own. Nearest to the guest are 12 Ag at 2.88 to 2.89 Å."}, "B": {"r2SCAN_energy_eV": 0.18, "is": "W on a site of Ag, with a site of Ag empty 2.9 Å from its own. Nearest to the guest are 11 Ag at 2.86 to 2.90 Å."}}, "hops": [{"hop": 1, "between": ["B", "A"], "largest_moves": "Ag by 2.8 Å", "r2SCAN_energies_along_it_eV": [0.18, 0.29, 0.51, 0.67, 0.6, 0.4, 0.12, 0.0]}, {"hop": 2, "between": ["B", "B"], "largest_moves": "W by 2.9 Å", "r2SCAN_energies_along_it_eV": [0.18, 0.35, 0.88, 1.09, 1.05, 0.61, 0.28, 0.18], "is_the_highest": true}], "a_sequence_of_hops_that_repeats": [1, 2, 1], "at_the_highest_saddle": "Nearest to the guest are 4 Ag at 2.71 Å and 4 Ag at 3.07 Å."}, "r2SCAN_as_relaxed_by_sites_in_the_supercell_eV": {"108": 1.09}, "structures": {"about": "The cells are the host's r²SCAN ones. The atoms are those within 4.5 Å of the guest, in Å from it, as r²SCAN relaxed them. The saddle needn't lie beside the lowest form.", "space_group": "Fm-3m (225)", "conventional_cell_ang": [[4.104, 0.0, 0.0], [0.0, 4.104, 0.0], [0.0, 0.0, 4.104]], "supercell_ang": [[0.0, -12.311, 0.0], [-12.311, 0.0, 0.0], [0.0, 0.0, -12.311]], "lowest_form": ["W 0.00 0.00 0.00", "Ag -2.06 0.00 2.02", "Ag -2.06 -2.02 0.00", "Ag -2.06 0.00 -2.02", "Ag -2.06 2.02 0.00", "Ag 0.00 -2.04 -2.04", "Ag 0.00 -2.04 2.04", "Ag 0.00 2.04 2.04", "Ag 0.00 2.04 -2.04", "Ag 2.05 0.00 -2.04", "Ag 2.05 0.00 2.04", "Ag 2.05 -2.04 0.00", "Ag 2.05 2.04 0.00", "Ag 0.00 -4.12 0.00", "Ag 0.00 0.00 -4.12", "Ag 0.00 0.00 4.12", "Ag 0.00 4.12 0.00", "Ag 4.13 0.00 0.00"], "highest_saddle": ["W 0.00 0.00 0.00", "Ag 1.05 1.05 2.26", "Ag -1.06 -1.06 2.26", "Ag -1.06 -1.05 -2.26", "Ag 1.05 1.05 -2.26", "Ag 2.92 0.94 0.00", "Ag 0.94 2.92 0.00", "Ag -0.94 -2.92 0.00", "Ag -2.92 -0.94 0.00", "Ag 3.02 -1.02 2.04", "Ag -1.02 3.02 2.04", "Ag 3.02 -1.02 -2.05", "Ag -1.02 3.02 -2.05", "Ag 1.02 -3.02 2.04", "Ag -3.02 1.02 2.04", "Ag 1.02 -3.02 -2.05", "Ag -3.02 1.02 -2.05", "Ag 3.03 -3.03 0.00", "Ag -3.03 3.03 0.00", "Ag 1.05 -1.05 4.18", "Ag -1.05 1.05 4.18", "Ag 1.05 -1.05 -4.18", "Ag -1.05 1.05 -4.18"]}, "notes_on_the_results": {"doubts": ["The lowest form has the vacancy as far from the guest as the definition allows, so they may repel, and be kept together only by the definition. r²SCAN's barrier counts from a separation of 4.1 Å, and leaves out any work to bring the vacancy there."]}, "warnings_in_any_run_including_those_set_aside": {"cutoff_below_recommended": "The cutoff of 420 eV is below the recommended 500 eV."}, "run_times": ["a stretch of the search, which is many r²SCAN relaxations and elastic bands, in our DFT code, 2 runs (107 atoms): 2,866 to 6,561 s each on 32 vCPUs (Intel Xeon).", "r²SCAN single point, at the higher cutoff and on the finer mesh, in our DFT code, 3 runs (107 atoms): 559 to 616 s each on 32 vCPUs (AMD EPYC).", "r²SCAN relaxation and single point of a cell without the pair, in our DFT code, 2 runs (107 to 108 atoms): 594 to 624 s each on 16 vCPUs (AMD EPYC).", "r²SCAN relaxation and single point of a cell without the pair, in our DFT code (108 atoms): 866 s on 32 vCPUs (AMD EPYC)."]}